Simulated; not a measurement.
{"formula": "La4IrAg3", "space_group": "P4/mmm", "property": "Mössbauer parameters", "of": {"nucleus": "193Ir"}, "method": {"name": "r²SCAN", "program": "dft", "known_error": "These runs use's own PAW data, which differ from the ground state's."}, "notes": ["Spin–orbit coupling is left out, which can move the gradients at and beside Ir. In our tests it moved some heavy elements' by next to nothing, and Bi's in Bi₂Se₃ by over half."], "caution": "Some of these results are doubtful; see the notes after them.", "values": {"sites": {"Ir": {"isomer_shift_mm_per_s": 2.24, "quadrupole_splitting_mm_per_s": -0.18}}}, "structure": {"cell": {"a": 3.711, "c": 15.371}, "sites": [["La", "2g", 0, 0, 0.1083], ["La", "2g", 0, 0, 0.3708], ["Ir", "1c", 0.5, 0.5, 0], ["Ag", "1d", 0.5, 0.5, 0.5], ["Ag", "2h", 0.5, 0.5, 0.2454]], "relaxed_in": "r²SCAN", "starting_structure": "a calculated one from the Alexandria database"}, "ground_state": {"method": "r²SCAN", "program": "dft", "energy_above_hull_meV_per_atom": 65, "magnetic_order": "none"}, "notes_on_the_results": {"notes": ["The parameters are for atoms at rest. Velocities are for the γ ray of 73 keV. The splitting has the sign of eQVzz, for the ground level's tabulated quadrupole moment Q of +751 mb (Stone, IAEA, INDC(NDS)-0833, 2021).", "At Ir, a coarser mesh of k-points changes the quadrupole splitting by 0.08 mm/s.", "So its gradient, in 10²¹ V/m², isn't given as a value: Vzz = −1.18 along c and η = 0.", "By Löwdin's projections in the DFT code, Ir's d orbitals hold 8.13 electrons, and dxy + dx²−y² − (dxz + dyz)/2 − dz² is +0.01, with z along the axis of Vzz. These counts move charge from anions to cations, so they compare only between sites with like neighbours, and to about 0.03 electron. A positive imbalance makes Vzz more positive, but uneven p orbitals, which aren't counted, often outweigh it.", "The isomer shift is against Ir metal, from the density at the nucleus by a straight line that is fitted to the measured shifts of 7 sites. So few sites make the known error itself unsure, and five of them are complex ions, which we calculated in salts of our own choice."]}, "run_times": {"this_property": ["r²SCAN single point with electric field gradients (8 atoms, 1,936 k-points): 2.3 min on 4 vCPUs (Intel Xeon).", "r²SCAN single point with electric field gradients on a coarser k-mesh as a check (8 atoms, 864 k-points): 32 s on 4 vCPUs (Intel Xeon).", "r²SCAN single point (8 atoms, 400 k-points): 28 s on 4 vCPUs (AMD EPYC).", "Together these used 13 vCPU-minutes."]}}